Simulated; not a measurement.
{"formula": "CeYP2", "space_group": "R-3m", "property": "band gap", "method": {"name": "HSE06, without phonons or spin–orbit coupling", "program": "dft", "known_error": "In our tests HSE06 closed several narrow gaps, of up to 0.3 eV, and an optical one of 0.75 eV. A zero can also be false where the real crystal has a lower symmetry."}, "notes": ["The run keeps the crystal's symmetry, so it could miss a gap that needs orbitals or charges to order.", "The remaining notes are on the crystal's structure and ground state.", "r²SCAN leaves the 4f electron of trivalent Ce at the Fermi level, which can make an insulator a metal. A partly filled 4f shell has several states in r²SCAN, and a calculation can end in one that is up to 0.1 eV per atom above the lowest.", "r²SCAN can give a metal moments that are too large, or that the real one lacks, and can choose the wrong order."], "caution": "The crystal's structure or ground state is in some doubt; see the notes after the results.", "structure": {"cell": {"a": 4.1, "c": 20.07}, "sites": [["Ce", "3a", 0, 0, 0], ["Y", "3b", 0, 0, 0.5], ["P", "6c", 0, 0, 0.2475]], "relaxed_in": "r²SCAN", "starting_structure": "a calculated one from the Alexandria database"}, "values": {"band_gap_eV": 0.0, "sizes_of_the_largest_moments_within_atomic_spheres_μB": {"Ce": 0.98}}, "ground_state": {"method": "r²SCAN", "program": "dft", "energy_above_hull_meV_per_atom": 1, "band_gap_eV": 0.0, "magnetic_order": "ferromagnetic", "kind_of_order_is_decided_in_this_method": false}, "notes_on_the_results": {"notes": ["Neither spin has a gap at the Fermi level in HSE06.", "The remaining notes are on the crystal's structure and ground state.", "The magnetic order is undecided, since the lowest states are too close to rank with confidence."]}, "run_times": {"this_property": ["HSE06 single point with band energies (4 atoms, 196 k-points, bands at 5 k-points, spin-polarised): 3.1 min on 16 vCPUs (Intel Xeon).", "PBEsol+U single point, 6 runs (4 atoms, 36 k-points, spin-polarised): 7 to 31 s each on 4 vCPUs (Intel Xeon), summing to 1.9 min.", "PBEsol+U search for the lowest filling of the orbitals (4 atoms, 36 k-points, spin-polarised, light settings): 11 s on 4 vCPUs (Intel Xeon).", "HSE06 single point with band energies, with its SCF unconverged, 2 runs (4 atoms, 196 k-points, bands at 5 k-points, spin-polarised): 76 to 79 s each on 16 vCPUs (Intel Xeon).", "Together these used 1.7 vCPU-hours."]}}